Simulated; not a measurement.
{"formula": "C14H12Br2O6Zn", "space_group": "C2/c", "property": "electric field gradients and quadrupole couplings", "method": {"name": "r²SCAN+rVV10", "program": "dft", "known_error": "In our tests on 74 crystals, 83 quadrupole couplings of various elements lay typically 10% from the measured ones, and within 25% four times in five, though small ones can be far off."}, "notes": ["The gradients are for atoms at rest. Vzz is the tensor's principal value of largest size. A coupling is the size of eQVzz/h, for the isotope's tabulated quadrupole moment Q (Stone, IAEA, INDC(NDS)-0833, 2021). A site's number counts its element's sites in the structure's order.", "Our tests had no ²H. Where water or a CH₃, NH₃ or NH₄ group turns, a measured coupling is an average, and can be far smaller.", "The remaining notes are on the crystal's structure and ground state.", "In a crystal of molecules, the gap in r²SCAN+rVV10 was typically 35 to 45% narrower than by G₀W₀ in our tests."], "structure": {"cell": {"a": 26.244, "b": 4.995, "c": 11.915, "beta": 104.89}, "sites": [["Zn", "4e", 0, 0.0543, 0.25], ["H", "8f", 0.0322, 0.2284, 0.5854], ["H", "8f", 0.0442, 0.389, 0.707], ["H", "8f", 0.0617, 0.3544, 0.0878], ["H", "8f", 0.1265, 0.0265, 0.1926], ["H", "8f", 0.1476, 0.4414, 0.8288], ["H", "8f", 0.2118, 0.1001, 0.9301], ["C", "8f", 0.0628, 0.3691, 0.3959], ["C", "8f", 0.0956, 0.3072, 0.0559], ["C", "8f", 0.1013, 0.426, 0.9541], ["C", "8f", 0.1315, 0.1187, 0.1138], ["C", "8f", 0.143, 0.3493, 0.9081], ["C", "8f", 0.1729, 0.0478, 0.0673], ["C", "8f", 0.1791, 0.159, 0.9646], ["O", "8f", 0.0306, 0.2215, 0.6676], ["O", "8f", 0.0332, 0.2497, 0.4468], ["O", "8f", 0.0598, 0.3175, 0.2885], ["Br", "8f", 0.2213, 0.2123, 0.6484]], "relaxed_in": "r²SCAN+rVV10", "starting_structure": "a measured one from the Crystallography Open Database"}, "values": {"sites": {"Zn": {"Vzz_1e21_V_per_m2": 7.66, "asymmetry": 0.1, "isotope": "67Zn", "quadrupole_coupling_size_MHz": 22.6, "highest_NQR_line_MHz": 6.76}, "H1": {"Vzz_1e21_V_per_m2": 2.92, "asymmetry": 0.16, "isotope": "2H", "quadrupole_coupling_size_MHz": 0.202, "highest_NQR_line_MHz": 0.16}, "H2": {"Vzz_1e21_V_per_m2": 3.36, "asymmetry": 0.16, "isotope": "2H", "quadrupole_coupling_size_MHz": 0.232, "highest_NQR_line_MHz": 0.183}, "H3": {"Vzz_1e21_V_per_m2": 2.92, "asymmetry": 0.04, "isotope": "2H", "quadrupole_coupling_size_MHz": 0.202, "highest_NQR_line_MHz": 0.153}, "H4": {"Vzz_1e21_V_per_m2": 2.86, "asymmetry": 0.06, "isotope": "2H", "quadrupole_coupling_size_MHz": 0.198, "highest_NQR_line_MHz": 0.151}, "H5": {"Vzz_1e21_V_per_m2": 2.83, "asymmetry": 0.04, "isotope": "2H", "quadrupole_coupling_size_MHz": 0.196, "highest_NQR_line_MHz": 0.149}, "H6": {"Vzz_1e21_V_per_m2": 2.87, "asymmetry": 0.06, "isotope": "2H", "quadrupole_coupling_size_MHz": 0.198, "highest_NQR_line_MHz": 0.152}, "C1": {"Vzz_1e21_V_per_m2": 3.82, "asymmetry": 0.47}, "C2": {"Vzz_1e21_V_per_m2": 3.49, "asymmetry": 0.06}, "C3": {"Vzz_1e21_V_per_m2": 2.07, "asymmetry": 0.66}, "C4": {"Vzz_1e21_V_per_m2": 2.69, "asymmetry": 0.25}, "C5": {"Vzz_1e21_V_per_m2": 3.29, "asymmetry": 0.03}, "C6": {"Vzz_1e21_V_per_m2": -3.67, "asymmetry": 0.43}, "C7": {"Vzz_1e21_V_per_m2": 2.56, "asymmetry": 0.26}, "O1": {"Vzz_1e21_V_per_m2": -14.7, "asymmetry": 0.53, "isotope": "17O", "quadrupole_coupling_size_MHz": 9.09, "highest_NQR_line_MHz": 2.6}, "O2": {"Vzz_1e21_V_per_m2": -11.5, "asymmetry": 0.62, "isotope": "17O", "quadrupole_coupling_size_MHz": 7.14, "highest_NQR_line_MHz": 2.01}, "O3": {"Vzz_1e21_V_per_m2": 10.1, "asymmetry": 0.8, "isotope": "17O", "quadrupole_coupling_size_MHz": 6.23, "highest_NQR_line_MHz": 1.7}, "Br": {"Vzz_1e21_V_per_m2": 73.2, "asymmetry": 0.11, "Vzz_axis": "towards a neighbouring C", "isotope": "79Br", "quadrupole_coupling_size_MHz": 547, "highest_NQR_line_MHz": 274}}}, "ground_state": {"method": "r²SCAN+rVV10", "program": "dft", "energy_above_hull_meV_per_atom": 201, "magnetic_order": "none"}, "notes_on_the_results": {"notes": ["Among the atoms of Br, Vzz lies along 2 different directions.", "By Löwdin's projections, Br's p orbital along the axis of Vzz holds 1.20 electrons, and the two across it 1.94 each on average. These counts move charge from anions to cations, so they compare only between sites with like neighbours, and to about 0.03 electron. In our tests such counts followed large changes of a gradient, but not always those of about 10%."]}, "run_times": {"this_property": ["r²SCAN+rVV10 single point with electric field gradients (70 atoms, 60 k-points): 25 s on 16 vCPUs (Intel Xeon).", "r²SCAN+rVV10 single point (70 atoms, 60 k-points): 29 s on 16 vCPUs (AMD EPYC).", "Together these used 14 vCPU-minutes."]}}